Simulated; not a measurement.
{"series": "Ta adatoms on faces of Mo", "what_changes": "the face", "about": "These values are gathered from the members' own records, and the series may have further members that aren't given here. A pair of members is compared in the methods that have both. The methods disagree on it if two put it in opposite orders, each by more than any stated margin, and it's otherwise too close to tell if one is within that margin. Signs are counted likewise. A percentage is null where the mean size is within the margin. Agreement between methods doesn't show that they're right.", "quantities": [{"quantity": "barrier for hopping, in the easiest direction, in eV", "methods_and_checks": ["Plane-wave PAW in the DFT code. Sites and paths were searched on a learned potential that was corrected to each member's first method, and were converged in every semilocal one, while any hybrid's values are single points. A barrier for hopping is the highest saddle on the lowest route that was found from the adatom's lowest site to a copy of it, less that site's energy. On flat faces, mostly of metals, r²SCAN+rVV10's barriers have a median error of 26% against 87 measurements, which misses our mark of 20%."], "members": [{"member": "Mo(100)", "note": "Its own record lists a doubt.", "PBEsol": 1.308, "r²SCAN+rVV10": 1.202, "RPBE": 1.303}, {"member": "Mo(110)", "r²SCAN+rVV10": 0.539, "PBEsol": 0.534, "RPBE": 0.512}, {"member": "Mo(211)", "note": "Its own record lists a doubt.", "r²SCAN+rVV10": 0.525, "PBEsol": 0.538, "RPBE": 0.518}], "agreement": {"margin": 0.02, "all methods": {"on_each_member's_sign": {"agree": 3, "disagree": 0}, "on_each_pair's_order": {"agree": 2, "disagree": 0, "too_close_to_tell": 1}}, "r²SCAN+rVV10 against PBEsol": {"on_each_member's_sign": {"agree": 3, "disagree": 0}, "on_each_pair's_order": {"agree": 2, "disagree": 0, "too_close_to_tell": 1}, "mean_difference": -0.038, "mean_absolute_difference_as_percent_of_the_mean_size": 5.2, "mean_absolute_difference_in_changes_between_members_as_percent_of_their_mean_size": 14.3}, "RPBE against PBEsol": {"on_each_member's_sign": {"agree": 3, "disagree": 0}, "on_each_pair's_order": {"agree": 2, "disagree": 0, "too_close_to_tell": 1}, "mean_difference": -0.0157, "mean_absolute_difference_as_percent_of_the_mean_size": 2.0, "mean_absolute_difference_in_changes_between_members_as_percent_of_their_mean_size": 2.2}}}, {"quantity": "barrier for exchange with a surface atom, in eV", "methods_and_checks": ["Plane-wave PAW in the DFT code. Sites and paths were searched on a learned potential that was corrected to each member's first method, and were converged in every semilocal one, while any hybrid's values are single points. In an exchange the adatom takes a surface atom's place, and that atom becomes the adatom. On flat faces, mostly of metals, r²SCAN+rVV10's barriers have a median error of 26% against 87 measurements, which misses our mark of 20%."], "members": [{"member": "Mo(100)", "note": "Its own record lists a doubt.", "PBEsol": 1.534, "r²SCAN+rVV10": 1.52, "RPBE": 1.537}, {"member": "Mo(211)", "note": "Its own record lists a doubt.", "r²SCAN+rVV10": 1.334, "PBEsol": 1.281, "RPBE": 1.174}], "agreement": {"margin": 0.02, "all methods": {"on_each_member's_sign": {"agree": 2, "disagree": 0}, "on_each_pair's_order": {"agree": 1, "disagree": 0}}, "r²SCAN+rVV10 against PBEsol": {"on_each_member's_sign": {"agree": 2, "disagree": 0}, "on_each_pair's_order": {"agree": 1, "disagree": 0}, "mean_difference": 0.0195, "mean_absolute_difference_as_percent_of_the_mean_size": 2.4, "mean_absolute_difference_in_changes_between_members_as_percent_of_their_mean_size": 26.5}, "RPBE against PBEsol": {"on_each_member's_sign": {"agree": 2, "disagree": 0}, "on_each_pair's_order": {"agree": 1, "disagree": 0}, "mean_difference": -0.052, "mean_absolute_difference_as_percent_of_the_mean_size": 3.9, "mean_absolute_difference_in_changes_between_members_as_percent_of_their_mean_size": 43.5}}}, {"quantity": "adsorption energy, in eV", "methods_and_checks": ["Plane-wave PAW in the DFT code. Sites and paths were searched on a learned potential that was corrected to each member's first method, and were converged in every semilocal one, while any hybrid's values are single points. An adsorption energy is from the clean slab and the free atom, and is negative where the atom binds. Against 26 measured adsorption energies of metal atoms, nearly all on metals, r²SCAN+rVV10's median error is 26% (0.53 eV; always guessing the measured median gives 15%), and it binds too strongly in 21. That misses our mark of 10%."], "members": [{"member": "Mo(100)", "note": "Its own record lists a doubt.", "PBEsol": -8.918, "r²SCAN+rVV10": -7.972, "RPBE": -7.374}, {"member": "Mo(110)", "r²SCAN+rVV10": -7.051, "PBEsol": -7.678, "RPBE": -6.384}, {"member": "Mo(211)", "note": "Its own record lists a doubt.", "r²SCAN+rVV10": -7.558, "PBEsol": -8.265, "RPBE": -6.822}], "agreement": {"margin": 0.02, "all methods": {"on_each_member's_sign": {"agree": 3, "disagree": 0}, "on_each_pair's_order": {"agree": 3, "disagree": 0}}, "r²SCAN+rVV10 against PBEsol": {"on_each_member's_sign": {"agree": 3, "disagree": 0}, "on_each_pair's_order": {"agree": 3, "disagree": 0}, "mean_difference": 0.76, "mean_absolute_difference_as_percent_of_the_mean_size": 9.2, "mean_absolute_difference_in_changes_between_members_as_percent_of_their_mean_size": 25.7}, "RPBE against PBEsol": {"on_each_member's_sign": {"agree": 3, "disagree": 0}, "on_each_pair's_order": {"agree": 3, "disagree": 0}, "mean_difference": 1.43, "mean_absolute_difference_as_percent_of_the_mean_size": 17.2, "mean_absolute_difference_in_changes_between_members_as_percent_of_their_mean_size": 20.2}}}]}